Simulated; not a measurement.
{"material": "amorphous Ge₃₈S₆₂", "family": "infrared chalcogenide glasses", "design": {"base": "S", "second": "Ge", "second_percent": 38, "third": null, "third_percent": 0, "fourth": null, "fourth_percent": 0}, "nominal_atomic_percent": {"Ge": 38.0, "S": 62.0}, "method": "One cell of this glass, which learned potentials quenched from the melt and DFT then relaxed. One cell's values scatter about the glass's. The melts were cooled under a load, which was chosen to bring six trial glasses near their measured densities. So fast a quench leaves more disorder than a real glass has, and the composition may really crystallise or unmix. VASP then calculated the cells in r²SCAN+rVV10 at one k-point, without spin. A cell counts as relaxed if no force is over 0.15 eV/Å. A learned potential proposes how the ions follow a strain or a field, and directions in which it slides are pinned. That can leave one cell's modulus a fifth too high. The moduli are Voigt's averages, an upper bound. Neighbours are counted within 0.4 Å of the sum of their covalent radii but not across four-membered rings, and their means are over the atoms. The mean bond length averages each kind of bond's median. The formation energy is from the elements' crystals and molecules, whose runs had their own cutoff and k-meshes, with no correction. The electrons' responses are plain r²SCAN's. The spectrum is of independent electrons on a finer mesh, with the empty bands raised by HSE06's shift. Tauc's line is fitted where α is 100,000 to 400,000 per cm. The index is at 1550 nm, from that spectrum alone. The index leaves out the defects' absorption, below the Tauc gap or under 0.25 eV in r²SCAN. A nearly gapless cell's index can be a fifth from the others'.", "check_against_measurements": {"summary": "Against measurements on chalcogenide films and glasses, this method's mean error, and its root-mean-square error in a change, were: density 3% low and 4% (32 cases, and 1 with no value); Young's modulus 14% low and 20% (32 cases); index 7% high and 11% (18 cases); dielectric constant κ 4% high and 24% (8 cases, and 2 with no value); Tauc gap 22% low and 29% (27 cases). Over amorphous materials of all sorts, they were 1% high and 2% for 50 bond lengths, and 1% high and 13% for 53 coordination numbers. Between like materials the Tauc gap did no better than predicting no change. There were too few cases to judge dielectric constant κ. No formation energy or thermal conductivity was compared.", "properties": {"density": {"bar": "met", "least_change_taken_as_resolved": "10%"}, "Young's modulus": {"bar": "missed, with an error in a change of 20%, against a bar of 13% and 44% for predicting no change", "least_change_taken_as_resolved": "22%"}, "refractive index": {"bar": "missed, with an error in a change of 11%, against a bar of 3.5% and 22% for predicting no change", "least_change_taken_as_resolved": "13%"}, "mean bond length": {"bar": "missed, with an error in a change of 2.7% among films, against a bar of 2% and 22% for predicting no change", "least_change_taken_as_resolved": "4%"}, "mean coordination number": {"bar": "missed, with an error in a change of 13% (15% among films), against a bar of 10% and 69% for predicting no change", "least_change_taken_as_resolved": "17%"}}, "failed": {"Tauc gap, between like materials": "an error in a change of 29%, against a bar of 9% and 24% for predicting no change"}}, "atoms_in_the_cell": {"Ge": 38, "S": 62}, "density_g_per_cm3": 2.917, "youngs_modulus_gpa": 17.443, "mean_coordination": 2.7, "mean_bond_length_angstrom": 2.248, "formation_energy_ev_per_atom": -0.259, "static_dielectric_constant": 7.995, "refractive_index": 2.239, "tauc_gap_ev": 2.172, "bulk_modulus_gpa": 11.915, "shear_modulus_gpa": 6.944, "electronic_dielectric_constant": 4.995, "hse06_gap_between_levels_at_gamma_ev": 1.578, "failures": [], "structure_from_the_learned_potential": {"cubic_cell_side_angstrom": 13.84, "positions_angstrom": {"Ge": [[2.377, 1.771, 11.611], [4.895, 12.278, 5.368], [7.112, 11.017, 8.299], [9.714, 2.441, 8.506], [4.023, 3.445, 12.556], [6.62, 10.544, 1.312], [2.045, 6.711, 11.806], [11.189, 5.017, 10.794], [3.742, 0.012, 2.162], [13.542, 6.753, 4.882], [6.257, 5.531, 7.015], [8.426, 7.841, 5.775], [12.308, 7.927, 12.339], [3.879, 5.122, 0.519], [7.809, 3.84, 11.363], [4.197, 3.833, 9.194], [4.286, 8.136, 2.272], [6.733, 3.436, 0.927], [2.969, 6.013, 6.417], [11.823, 8.423, 6.815], [0.741, 10.163, 6.817], [5.211, 1.791, 4.325], [13.45, 2.285, 9.904], [0.898, 10.249, 11.951], [7.084, 11.007, 11.76], [11.016, 1.911, 12.152], [0.968, 6.841, 1.824], [0.402, 13.677, 2.362], [1.885, 12.624, 13.372], [9.51, 10.001, 3.184], [9.609, 2.655, 1.268], [12.401, 0.953, 7.001], [5.039, 8.716, 7.248], [5.745, 0.461, 7.767], [11.792, 2.12, 3.835], [11.669, 12.645, 4.257], [6.122, 7.714, 12.432], [9.323, 9.039, 13.641]], "S": [[9.697, 8.835, 7.358], [7.012, 12.524, 10.161], [12.084, 6.236, 6.475], [2.925, 8.258, 6.539], [8.944, 9.695, 11.557], [2.453, 4.922, 8.264], [5.271, 9.725, 11.798], [11.833, 3.679, 9.055], [11.042, 3.768, 2.532], [10.551, 7.177, 13.474], [13.168, 13.017, 5.859], [6.979, 12.726, 6.509], [11.903, 2.885, 5.912], [12.827, 6.505, 2.799], [12.547, 0.681, 11.172], [9.176, 1.892, 10.842], [11.718, 3.971, 12.685], [13.047, 9.44, 8.347], [6.448, 8.881, 5.481], [7.328, 12.073, 13.713], [12.557, 6.747, 10.456], [7.77, 2.125, 2.395], [0.468, 1.311, 8.117], [3.502, 2.124, 2.71], [13.29, 9.056, 5.052], [2.186, 12.599, 3.139], [0.514, 0.394, 0.234], [9.121, 5.528, 10.37], [4.008, 0.521, 6.175], [9.43, 7.837, 3.768], [10.289, 0.481, 3.829], [1.938, 4.86, 1.611], [10.635, 0.349, 8.146], [1.426, 5.381, 4.946], [5.651, 5.083, 1.913], [12.462, 10.068, 11.874], [8.294, 5.64, 6.169], [7.355, 8.415, 0.761], [5.662, 13.472, 3.265], [10.504, 10.326, 1.202], [2.006, 8.499, 2.775], [12.777, 12.01, 2.484], [1.536, 12.253, 11.192], [3.879, 7.303, 13.639], [10.473, 0.902, 0.214], [0.263, 7.07, 13.465], [3.949, 13.318, 13.824], [10.449, 10.97, 4.971], [4.722, 4.983, 11.026], [0.99, 3.582, 10.98], [4.807, 5.441, 5.326], [5.801, 7.084, 8.561], [3.688, 1.759, 9.634], [4.474, 10.353, 1.66], [1.925, 8.728, 10.726], [7.61, 11.097, 3.219], [8.634, 4.256, 13.785], [6.159, 3.581, 8.08], [0.106, 1.766, 3.417], [4.756, 10.597, 8.282], [5.777, 2.189, 13.249], [1.41, 10.559, 0.246]]}}, "structure_relaxed_by_dft": {"cubic_cell_side_angstrom": 13.93, "positions_angstrom": {"Ge": [[2.392, 1.82, 11.689], [4.828, 12.244, 5.337], [7.184, 10.913, 8.169], [9.787, 2.75, 8.57], [4.032, 3.492, 12.578], [6.577, 10.507, 1.236], [1.758, 6.925, 12.05], [11.354, 5.179, 10.915], [3.656, 0.054, 2.214], [0.421, 6.931, 5.177], [6.651, 5.302, 7.096], [8.672, 7.745, 5.814], [12.423, 8.049, 12.588], [3.823, 5.158, 0.423], [7.891, 4.171, 11.466], [4.444, 3.652, 9.247], [4.342, 8.15, 2.214], [6.725, 3.501, 0.881], [3.307, 5.565, 6.178], [12.021, 8.477, 6.762], [0.43, 10.492, 6.624], [5.241, 1.67, 4.427], [13.481, 2.374, 9.974], [0.788, 10.468, 12.132], [7.126, 10.873, 11.757], [11.001, 2.067, 12.244], [0.938, 6.741, 1.987], [0.255, 13.898, 2.401], [1.793, 12.903, 13.5], [9.454, 10.074, 3.24], [9.622, 2.798, 1.329], [12.324, 1.08, 7.037], [5.214, 8.388, 7.199], [5.692, 0.252, 7.817], [11.789, 2.296, 3.898], [11.514, 12.855, 4.259], [6.139, 7.566, 12.557], [9.366, 9.043, 13.794]], "S": [[9.852, 8.841, 7.343], [7.056, 12.354, 10.139], [12.41, 6.345, 6.521], [3.186, 7.812, 6.483], [9.026, 9.599, 11.674], [2.779, 4.366, 7.991], [5.333, 9.567, 11.789], [11.977, 3.884, 9.138], [11.057, 3.945, 2.571], [10.688, 7.23, 13.715], [13.018, 13.234, 5.868], [6.933, 12.746, 6.433], [11.909, 3.048, 5.985], [13.09, 6.48, 3.158], [12.504, 0.802, 11.248], [9.154, 2.158, 10.939], [11.811, 4.073, 12.793], [13.176, 9.566, 8.336], [6.641, 8.63, 5.454], [7.287, 12.011, 13.689], [12.792, 6.869, 10.708], [7.744, 2.217, 2.388], [0.315, 1.341, 8.174], [3.554, 2.162, 2.83], [12.957, 9.593, 5.037], [2.03, 12.759, 3.144], [0.491, 0.643, 0.306], [9.304, 5.789, 10.5], [3.96, 0.401, 6.257], [9.62, 7.9, 3.767], [10.233, 0.703, 3.85], [1.803, 4.816, 1.296], [10.563, 0.57, 8.236], [1.735, 4.889, 4.854], [5.577, 5.126, 1.837], [12.453, 10.19, 12.025], [8.701, 5.52, 6.258], [7.397, 8.383, 0.791], [5.567, 13.459, 3.256], [10.439, 10.447, 1.248], [2.105, 8.41, 2.799], [12.646, 12.283, 2.457], [1.412, 12.482, 11.335], [3.886, 7.327, 13.682], [10.456, 1.05, 0.216], [0.383, 7.843, 13.837], [3.894, 13.51, 0.029], [10.128, 11.315, 4.989], [4.657, 5.013, 11.019], [1.053, 3.607, 10.952], [5.322, 5.092, 5.329], [6.141, 6.886, 8.59], [3.947, 1.611, 9.925], [4.415, 10.356, 1.498], [1.839, 8.931, 10.928], [7.465, 11.041, 3.19], [8.662, 4.409, 0.011], [6.517, 3.394, 8.303], [0.015, 1.876, 3.515], [4.878, 10.308, 8.203], [5.845, 2.273, 13.226], [1.275, 10.879, 0.342]]}}, "run_times": ["melt and quench on a learned NEP in LAMMPS, and an anneal on PET-MAD-S 1.6, 6 runs (100 atoms): 1,472 to 1,489 s each on 4 vCPUs (AMD EPYC).", "r²SCAN+rVV10 relaxation in VASP, 6 runs (100 atoms): 249 to 1,315 s each on 16 vCPUs (AMD EPYC).", "r²SCAN response to a field in VASP, 4 runs (100 atoms): 915 to 2,275 s each on 16 vCPUs (AMD EPYC, Intel Xeon).", "r²SCAN+rVV10 force constants in VASP, 4 runs (100 atoms): 551 to 706 s each on 16 vCPUs (AMD EPYC, Intel Xeon).", "r²SCAN+rVV10 elastic constants in VASP, 6 runs (100 atoms): 614 to 1,241 s each on 16 vCPUs (AMD EPYC, Intel Xeon).", "HSE06 levels in VASP, 4 runs (100 atoms): 120 to 204 s each on 16 vCPUs (AMD EPYC).", "r²SCAN optical spectrum in VASP, 4 runs (100 atoms): 381 to 603 s each on 16 vCPUs (AMD EPYC)."]}